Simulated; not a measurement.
{"formula": "La2RhIn8", "space_group": "P4/mmm", "property": "Raman spectrum", "method": {"name": "harmonic modes at Γ, from force constants by perturbation theory in r²SCAN", "program": "The DFT code, with our own scripts for the modes and their symmetries", "known_error": "In our tests on 8 metals, half of 23 measured Raman lines were met within 2.1%, but three were 13 to 15% off."}, "notes": ["The lines' areas aren't calculated.", "The k-points can move a metal's low modes far: in our tests a denser mesh raised one by half in one metal, and made a large imaginary one real in another."], "caution": "Some of these results are doubtful; see the notes after them.", "values": {"lines_allowed_by_symmetry": 8, "strongest_line_cm-1": null, "strongest_line_percent_of_area": null, "strongest_line_efficiency_1e-9_per_cm_per_sr": null, "total_efficiency_1e-9_per_cm_per_sr": null, "lines": [{"frequency_cm-1": 50, "symmetry": "Eg", "kinetic_energy_and_motion": "In 84%, La 16%"}, {"frequency_cm-1": 70, "symmetry": "A1g", "kinetic_energy_and_motion": "In 100%"}, {"frequency_cm-1": 77, "symmetry": "Eg", "kinetic_energy_and_motion": "In 79%, La 21%"}, {"frequency_cm-1": 108, "symmetry": "A1g", "kinetic_energy_and_motion": "La 87%"}, {"frequency_cm-1": 121, "symmetry": "Eg", "kinetic_energy_and_motion": "In 88%"}, {"frequency_cm-1": 148, "symmetry": "B1g", "kinetic_energy_and_motion": "In 100%"}, {"frequency_cm-1": 152, "symmetry": "Eg", "kinetic_energy_and_motion": "La 51%, In 49%"}, {"frequency_cm-1": 170, "symmetry": "A1g", "kinetic_energy_and_motion": "In 87%"}], "optical_modes_by_where_symmetry_allows_them": {"Raman": "3A1g + B1g + 4Eg", "infrared": "4A2u + 6Eu", "neither Raman nor infrared": "2B2u"}}, "structure": {"cell": {"a": 4.72, "c": 12.443}, "sites": [["La", "2g", 0, 0, 0.3055], ["Rh", "1a", 0, 0, 0], ["In", "2e", 0, 0.5, 0.5], ["In", "2h", 0.5, 0.5, 0.3055], ["In", "4i", 0, 0.5, 0.1177]], "relaxed_in": "r²SCAN", "starting_structure": "a measured one from the Crystallography Open Database"}, "ground_state": {"method": "r²SCAN", "program": "dft", "energy_above_hull_meV_per_atom": 1, "magnetic_order": "none"}, "notes_on_the_results": {"notes": ["In r²SCAN the crystal has no gap, so any laser would be in resonance.", "A separate calculation of its harmonic spectrum, by frozen waves, found no imaginary mode at its own wavevectors."]}, "run_times": {"this_property": ["r²SCAN DFPT Γ-point phonons with their ground state (11 atoms, 324 k-points): 13 min on 16 vCPUs (AMD EPYC)."]}}